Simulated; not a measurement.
{"formula": "CsRbHgBr4", "space_group": "P2_1/m", "property": "effective masses", "method": {"name": "r²SCAN+rVV10 without spin–orbit coupling or phonons, as the bare bands' conductivity masses, averaged over each edge's carriers at 300 K", "program": "The DFT code and BoltzTraP2 26.3.1", "known_error": "In our tests against HSE06 with spin–orbit coupling, r²SCAN's mean masses were 8% off for the electrons of 12 semiconductors and 13% off for the holes of nine, which were mostly too light."}, "notes": ["A carrier's mass is the harmonic mean over directions.", "The distance to the next band is the least at one k-point, among the states within 0.1 eV of the edge.", "Spin–orbit coupling on its heavy atoms can change the masses markedly.", "The remaining notes are on the crystal's structure and ground state.", "The gap of a halide in r²SCAN+rVV10 is typically 25 to 35% too narrow, by our tests."], "values": {"electron_mass_mₑ": 0.53, "electron_masses_by_direction_mₑ": {"along b": 0.4, "at 9° from c": 0.55, "at 9° from the normal to the bc plane": 0.73}, "electron_density_of_states_mass_mₑ": 0.52, "effective_density_of_conduction_states_at_300_K_per_cm3": 9.4e+18, "conduction_bottom_at": "Γ", "distance_to_the_next_conduction_band_eV": 0.57, "hole_mass_mₑ": 1.1, "hole_masses_by_direction_mₑ": {"along b": 0.4, "at 10° from a": 6.5, "at 10° from the normal to the ab plane": 13}, "hole_density_of_states_mass_mₑ": 2.5, "effective_density_of_valence_states_at_300_K_per_cm3": 9.8e+19, "valence_top_at": "Γ", "distance_to_the_next_valence_band_eV": 0.02}, "structure": {"cell": {"a": 7.048, "b": 7.673, "c": 10.414, "beta": 111.94}, "sites": [["Cs", "2e", 0.2076, 0.25, 0.4144], ["Rb", "2e", 0.3057, 0.25, 0.9628], ["Hg", "2e", 0.6949, 0.25, 0.7863], ["Br", "2e", 0.9167, 0.25, 0.6369], ["Br", "2e", 0.8821, 0.25, 0.059], ["Br", "4f", 0.4447, 0.519, 0.7305]], "relaxed_in": "r²SCAN+rVV10", "starting_structure": "a calculated one from the Alexandria database"}, "ground_state": {"method": "r²SCAN+rVV10", "program": "dft", "energy_above_hull_meV_per_atom": 7, "magnetic_order": "none"}, "run_times": {"this_property": ["r²SCAN+rVV10 single point with band energies, 6 runs (14 atoms, 24 k-points): from 15 s (bands at 35 k-points) to 36 s (bands at 320 k-points) on 16 vCPUs (Intel Xeon), summing to 2.8 min.", "BoltzTraP2, band interpolation and Boltzmann transport (14 atoms, 5 bands, 724 irreducible k-points): 15 s on 4 vCPUs (AMD EPYC).", "Together these used 45 vCPU-minutes."]}}